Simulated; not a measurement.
{"material": "amorphous SiO₂/largely crystalline HfO₂ with an oxide layer of 50% In and 50% Nb", "family": "dipole layers between amorphous silica and largely crystalline hafnia", "design": {"dopant": "Nb", "codopant": "In", "share": 50}, "added_cations_1e14_per_cm2": {"In": 3.63, "Nb": 3.63}, "method": "Learned potentials made this structure. NEP89 quenched the two films, and PET-MAD relaxed them, and then, with every mass set to 25 u, melted the middle of the stack at 5000 K, held it at 3200 K for 4.5 ps, cooled it to 1400 K in 9 ps and then to 100 K, and relaxed it. r²SCAN at 500 eV (PAW, Γ point, dipole correction) then relaxed it for up to 12 steps, towards 0.12 eV/Å. Atoms tagged 0 stayed where the potentials put them, and those tagged 2 moved as one body. The undoped stacks' and crystalline oxides' values were calculated beforehand in the DFT code, with the same PAW files. A threshold shift is the vacuum step of a blank, which is the same stack with a layer of HfO₂, less this stack's.", "check_against_measurements": "This method missed its check: for six elements, differences between mean shifts were 0.32 V off, where 0.25 was allowed and predicting no change gives 0.44. That supports a large change's direction, and not its size. The other quantities are unchecked. No measured shift was compared for In. No measured shift was compared for Nb.", "limits": "There is no silicon channel, gate metal or fixed charge, and the layer was put at the interface by hand. The potentials have no explicit long-range electrostatics. PET-MAD's energies favour large dipoles more than r²SCAN's do, so it probably exaggerates differences between layers. The slab's free faces can set its gap. The melt's height is fixed by an assumed volume for each oxide, which the added thickness mostly repeats.", "note": "This is one small glass. Its step scatters from glass to glass by 0.6 to 1.2 V, depending on the layer, so only the mean of many is a prediction. A state's shares are as the DFT code divides it among the atoms, and another division would give other shares.", "zero_of_the_shifts": "The blank only adds HfO₂ to HfO₂, which should shift nothing, yet its vacuum step lies 0.26 ± 0.05 V from that of the stack with no layer, for an unknown cause. So the zero of these shifts is unsure by about that much, and those from the blank were mostly more negative than the measured ones. This layer's mean shift is negative from the blank and positive from the stack with no layer, so the calculation doesn't show which way it moves a threshold.", "threshold_shift_of_all_cells_V": {"mean": -0.036, "standard_error": 0.068, "cells": 126, "mean_from_the_stack_with_no_layer": 0.229}, "r2SCAN": {"vacuum_step_hafnia_less_silica_eV": -0.944, "slab_gap_eV": 3.333, "highest_filled_state_shares": {"Si": 0.0, "O": 0.93, "Hf": 0.05, "Nb": 0.0, "In": 0.02}, "lowest_empty_state_shares": {"Si": 0.01, "O": 0.34, "Hf": 0.02, "Nb": 0.59, "In": 0.04}, "threshold_shift_V": -0.974, "largest_force_left_eV_per_angstrom": 0.107, "dopants": {"In": {"effective_coordination_number": 4.95, "oxygen_bond_angstrom": 2.137, "share_of_its_oxygens_on_Si": 0.19, "share_of_its_oxygens_on_Hf": 0.71}, "Nb": {"effective_coordination_number": 4.53, "oxygen_bond_angstrom": 1.902, "share_of_its_oxygens_on_Si": 0.44, "share_of_its_oxygens_on_Hf": 0.25}}, "Si_O_Si_bridges": 42, "oxygens_on_one_Si": 12, "O_O_bonds": 0}, "structure_from_the_learned_potentials": {"cell_angstrom": [10.5, 10.5, 29.0], "elements": "Si Si O O Si O Si O O O O O Si O O O Si O O O O Si O O Si O O O O O Si O O O O O O Si O O Si O O O Si O O O O O O Si O Si O O O Si O Si Si O Si Si Si Si Si O Si O Si O O O O Hf O Hf O O Hf O O Hf Hf Hf O Hf Hf O Hf O O O O O O O O Hf Hf O O O Hf Hf O Hf O O O O O Hf O O Hf Hf O O O Hf O O O O O Hf O O O Hf Hf O O O O Hf Hf Hf O O O O Nb O O Nb Nb O O O O In O Nb O In O O In O In O O O O O", "tags": "111011001010100101001111001110011000111011100111001000000111101000000110222122221111121121111222212122212212221121122211112111211122212211212121111111111111111111111111", "positions_angstrom": [[0.747, 7.91, 10.151], [1.685, 4.841, 10.119], [9.709, 7.655, 9.678], [8.092, 8.083, 7.515], [0.168, 2.641, 8.799], [3.052, 7.478, 13.43], [3.524, 4.917, 7.54], [3.116, 3.634, 6.596], [1.992, 8.372, 9.212], [4.098, 6.416, 5.049], [4.518, 3.392, 11.308], [0.769, 2.7, 5.62], [0.844, 0.361, 10.69], [2.774, 8.664, 6.019], [2.64, 6.227, 7.182], [7.835, 1.543, 9.327], [5.498, 5.743, 5.681], [0.363, 4.033, 9.628], [1.29, 6.825, 5.093], [4.812, 10.078, 5.613], [7.372, 4.22, 14.81], [5.24, 4.837, 11.363], [9.249, 3.325, 12.54], [2.348, 0.243, 10.15], [6.309, 0.128, 5.807], [5.06, 5.32, 7.187], [9.863, 7.344, 16.497], [1.313, 9.24, 14.492], [2.956, 4.696, 9.083], [6.863, 2.955, 7.25], [2.055, 2.389, 6.576], [5.272, 1.84, 9.276], [0.939, 5.692, 13.561], [10.346, 6.828, 7.434], [1.585, 2.335, 8.134], [8.13, 5.674, 8.528], [0.839, 1.398, 12.018], [7.622, 0.828, 10.782], [6.581, 1.794, 11.564], [6.619, 6.899, 5.625], [9.797, 1.798, 12.659], [10.436, 1.257, 9.651], [6.684, 7.364, 10.08], [3.594, 10.123, 8.048], [2.75, 7.057, 5.788], [8.307, 5.603, 11.269], [6.108, 4.84, 9.993], [6.962, 9.882, 10.53], [6.418, 1.572, 5.048], [9.166, 7.465, 5.193], [8.906, 0.777, 11.762], [3.431, 10.082, 6.442], [10.021, 4.987, 5.682], [7.791, 7.989, 5.908], [2.642, 0.963, 6.078], [6.151, 4.342, 5.074], [6.517, 0.387, 7.392], [2.488, 8.185, 14.809], [0.463, 9.295, 11.046], [3.148, 9.51, 9.446], [5.097, 1.916, 10.917], [9.66, 3.036, 7.603], [7.344, 5.874, 9.981], [9.029, 7.041, 8.354], [10.364, 6.546, 5.823], [6.956, 3.012, 5.617], [6.589, 1.735, 8.277], [8.534, 3.008, 5.221], [9.867, 3.431, 6.028], [1.713, 0.962, 16.927], [5.948, 8.634, 10.802], [7.341, 9.453, 5.354], [5.933, 7.354, 23.946], [8.325, 9.103, 21.939], [3.125, 0.353, 23.894], [2.999, 1.997, 19.8], [5.604, 2.104, 22.135], [9.742, 0.35, 22.424], [5.932, 0.354, 23.946], [3.076, 9.105, 21.937], [8.203, 9.186, 19.799], [4.278, 7.346, 20.308], [1.792, 7.679, 19.412], [5.491, 0.182, 18.204], [10.398, 3.892, 18.357], [7.076, 9.103, 23.524], [9.901, 0.012, 16.463], [7.953, 5.455, 19.897], [4.491, 7.354, 22.42], [9.015, 6.08, 14.084], [3.058, 9.14, 19.873], [9.327, 2.16, 18.127], [1.832, 6.972, 15.7], [5.604, 5.603, 22.134], [3.075, 2.105, 21.937], [0.683, 0.35, 23.95], [3.075, 5.607, 21.937], [4.474, 8.936, 10.158], [8.373, 3.855, 23.898], [5.559, 7.33, 18.49], [1.828, 5.601, 23.524], [5.932, 3.855, 23.948], [0.353, 9.102, 22.136], [2.534, 1.663, 14.52], [7.078, 5.603, 23.525], [1.828, 2.102, 23.524], [4.131, 5.986, 18.131], [7.077, 2.103, 23.525], [0.683, 3.852, 23.952], [3.124, 3.854, 23.893], [7.016, 0.412, 19.525], [9.508, 7.338, 20.299], [8.325, 2.105, 21.94], [0.034, 7.144, 18.587], [3.42, 4.326, 13.758], [3.125, 7.354, 23.896], [9.74, 7.351, 22.425], [4.492, 3.855, 22.42], [7.143, 8.712, 15.009], [9.535, 3.932, 20.283], [6.959, 7.275, 19.928], [3.027, 5.707, 19.683], [0.353, 5.602, 22.138], [2.023, 4.155, 11.556], [4.177, 1.786, 18.239], [5.306, 6.366, 14.865], [0.352, 2.102, 22.139], [0.882, 0.522, 15.182], [3.722, 3.869, 20.227], [4.292, 0.328, 20.317], [0.684, 7.352, 23.949], [1.829, 9.1, 23.523], [9.741, 3.851, 22.425], [1.259, 2.553, 18.998], [8.374, 7.354, 23.899], [8.374, 0.352, 23.897], [5.518, 0.618, 16.334], [5.452, 8.256, 14.301], [4.492, 0.355, 22.421], [0.182, 0.623, 18.355], [5.603, 9.104, 22.134], [0.168, 4.521, 16.274], [8.325, 5.606, 21.939], [9.952, 1.473, 14.187], [2.696, 5.664, 12.846], [1.782, 0.122, 19.571], [4.081, 1.04, 11.78], [0.144, 6.042, 15.29], [6.01, 4.982, 15.88], [6.645, 5.962, 17.37], [1.297, 6.399, 10.636], [3.837, 8.904, 15.334], [6.883, 3.878, 19.695], [8.504, 9.006, 16.431], [4.795, 3.683, 16.152], [8.143, 4.807, 13.06], [9.739, 9.09, 18.467], [2.86, 2.453, 12.66], [9.19, 5.582, 18.331], [4.096, 5.952, 11.476], [3.824, 1.814, 16.151], [5.768, 8.418, 12.375], [8.049, 2.18, 19.853], [6.259, 4.899, 12.616], [4.346, 9.02, 18.286], [9.508, 0.351, 20.263], [6.99, 8.944, 17.97], [1.251, 5.362, 18.789]]}, "structure_after_r2SCAN": {"cell_angstrom": [10.5, 10.5, 29.0], "elements": "Si Si O O Si O Si O O O O O Si O O O Si O O O O Si O O Si O O O O O Si O O O O O O Si O O Si O O O Si O O O O O O Si O Si O O O Si O Si Si O Si Si Si Si Si O Si O Si O O O O Hf O Hf O O Hf O O Hf Hf Hf O Hf Hf O Hf O O O O O O O O Hf Hf O O O Hf Hf O Hf O O O O O Hf O O Hf Hf O O O Hf O O O O O Hf O O O Hf Hf O O O O Hf Hf Hf O O O O Nb O O Nb Nb O O O O In O Nb O In O O In O In O O O O O", "tags": "111011001010100101001111001110011000111011100111001000000111101000000110222122221111121121111222212122212212221121122211112111211122212211212121111111111111111111111111", "positions_angstrom": [[0.747, 7.899, 10.158], [1.686, 4.837, 10.129], [9.713, 7.648, 9.676], [8.092, 8.083, 7.515], [0.17, 2.643, 8.801], [3.033, 7.38, 13.535], [3.524, 4.917, 7.54], [3.116, 3.634, 6.596], [1.978, 8.364, 9.201], [4.098, 6.416, 5.049], [4.492, 3.379, 11.298], [0.769, 2.7, 5.62], [0.835, 0.349, 10.688], [2.774, 8.664, 6.019], [2.64, 6.227, 7.182], [7.826, 1.517, 9.329], [5.498, 5.743, 5.681], [0.364, 4.038, 9.618], [1.29, 6.825, 5.093], [4.812, 10.078, 5.613], [7.356, 4.176, 14.832], [5.221, 4.818, 11.377], [9.247, 3.271, 12.569], [2.342, 0.227, 10.154], [6.309, 0.128, 5.807], [5.06, 5.32, 7.187], [9.745, 7.225, 16.565], [1.288, 9.142, 14.556], [2.956, 4.705, 9.085], [6.863, 2.955, 7.25], [2.055, 2.389, 6.576], [5.271, 1.845, 9.269], [0.944, 5.615, 13.656], [10.346, 6.828, 7.434], [1.585, 2.335, 8.134], [8.13, 5.674, 8.528], [0.815, 1.374, 12.02], [7.591, 0.811, 10.787], [6.571, 1.805, 11.557], [6.619, 6.899, 5.625], [9.772, 1.738, 12.672], [10.445, 1.256, 9.644], [6.689, 7.356, 10.111], [3.594, 10.123, 8.048], [2.75, 7.057, 5.788], [8.296, 5.55, 11.273], [6.08, 4.849, 9.997], [6.906, 9.878, 10.563], [6.418, 1.572, 5.048], [9.166, 7.465, 5.193], [8.889, 0.737, 11.745], [3.431, 10.082, 6.442], [10.021, 4.987, 5.682], [7.791, 7.989, 5.908], [2.642, 0.963, 6.078], [6.151, 4.342, 5.074], [6.517, 0.387, 7.392], [2.442, 8.076, 14.912], [0.463, 9.283, 11.052], [3.141, 9.496, 9.444], [5.083, 1.916, 10.913], [9.66, 3.036, 7.603], [7.336, 5.86, 9.99], [9.029, 7.041, 8.354], [10.364, 6.546, 5.823], [6.956, 3.012, 5.617], [6.589, 1.735, 8.277], [8.534, 3.008, 5.221], [9.867, 3.431, 6.028], [1.584, 0.902, 16.97], [5.919, 8.608, 10.832], [7.341, 9.453, 5.354], [5.748, 7.246, 24.036], [8.14, 8.995, 22.028], [2.94, 0.245, 23.983], [2.824, 1.893, 19.877], [5.418, 1.996, 22.225], [9.557, 0.242, 22.514], [5.747, 0.246, 24.036], [2.89, 8.997, 22.026], [8.047, 9.07, 19.882], [4.12, 7.24, 20.391], [1.63, 7.551, 19.52], [5.325, 0.071, 18.311], [10.227, 3.792, 18.425], [6.891, 8.995, 23.613], [9.804, -0.111, 16.506], [7.784, 5.345, 19.99], [4.306, 7.246, 22.509], [8.997, 6.033, 14.08], [2.888, 9.025, 19.958], [9.153, 2.059, 18.189], [1.745, 6.893, 15.806], [5.418, 5.495, 22.224], [2.89, 1.997, 22.027], [0.498, 0.242, 24.039], [2.89, 5.499, 22.027], [4.455, 8.897, 10.154], [8.188, 3.746, 23.988], [5.383, 7.222, 18.562], [1.643, 5.493, 23.614], [5.747, 3.747, 24.038], [0.168, 8.994, 22.226], [2.442, 1.573, 14.556], [6.892, 5.495, 23.614], [1.643, 1.993, 23.614], [3.954, 5.88, 18.22], [6.892, 1.994, 23.614], [0.498, 3.744, 24.042], [2.938, 3.745, 23.982], [6.85, 0.291, 19.634], [9.348, 7.24, 20.382], [8.139, 1.997, 22.03], [-0.121, 7.024, 18.683], [3.4, 4.21, 13.769], [2.939, 7.246, 23.985], [9.555, 7.243, 22.514], [4.306, 3.746, 22.51], [7.037, 8.609, 15.065], [9.374, 3.831, 20.361], [6.787, 7.155, 19.996], [2.858, 5.605, 19.772], [0.167, 5.493, 22.227], [2.003, 4.124, 11.556], [4.001, 1.685, 18.317], [5.262, 6.245, 14.85], [0.167, 1.994, 22.229], [0.791, 0.415, 15.23], [3.542, 3.759, 20.309], [4.116, 0.218, 20.393], [0.499, 7.243, 24.039], [1.644, 8.992, 23.613], [9.555, 3.743, 22.515], [1.077, 2.433, 19.072], [8.188, 7.246, 23.989], [8.189, 0.244, 23.987], [5.402, 0.538, 16.45], [5.366, 8.148, 14.324], [4.307, 0.247, 22.511], [0.036, 0.537, 18.4], [5.418, 8.996, 22.223], [0.045, 4.44, 16.339], [8.139, 5.498, 22.029], [9.883, 1.359, 14.192], [2.673, 5.575, 12.896], [1.622, -0.002, 19.606], [4.081, 1.016, 11.773], [0.067, 5.961, 15.357], [5.959, 4.883, 15.898], [6.489, 5.861, 17.42], [1.292, 6.392, 10.648], [3.799, 8.759, 15.46], [6.72, 3.77, 19.782], [8.372, 8.898, 16.517], [4.752, 3.574, 16.168], [8.126, 4.753, 13.068], [9.564, 8.976, 18.529], [2.831, 2.37, 12.698], [9.026, 5.48, 18.419], [4.078, 5.928, 11.534], [3.716, 1.738, 16.221], [5.72, 8.37, 12.397], [7.891, 2.067, 19.939], [6.243, 4.849, 12.627], [4.17, 8.911, 18.373], [9.341, 0.236, 20.339], [6.828, 8.833, 18.042], [1.085, 5.245, 18.878]]}, "run_times": ["melt and quench of 2 cells with the learned potential PET-MAD, 64 runs (168 atoms): 4,223 to 6,777 s each on 4 vCPUs (AMD EPYC).", "r²SCAN relaxation, 127 runs (168 atoms): 143 to 1,041 s each on 16 vCPUs (AMD EPYC, Intel Xeon).", "HSE06 single point, 4 runs (168 atoms): 606 to 761 s each on 16 vCPUs (AMD EPYC, Intel Xeon)."]}